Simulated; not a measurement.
{"formula": "TlCuF5", "space_group": "C2/c", "property": "relaxed structure and formation energy", "method": {"name": "r²SCAN", "program": "our DFT code", "known_error": "On oxides and halides in our tests, it missed measured formation enthalpies by 0.07 eV per atom and volumes by 1% on average. Its competing phases and elements may have used any of our builds. Put on one zero, their energies agreed within 0.13 meV per atom in nine of ten, but about one magnetic run in fifty ended in another state."}, "notes": ["A learned potential took the relaxation's first steps, and DFT finished it. No distortion of lower symmetry was looked for, except any that an order of spins or orbitals brings, so the crystal may be unstable against one.", "The values with spin–orbit coupling rest on a further run, with no atom moved and the spins started along c. All the others leave it out. In our tests on six compounds, our DFT code and VASP differed by 0.01 eV per atom on average in the coupling's effect on the formation energy.", "The hull is built from a list of measured and predicted phases of these elements, in the same method. Most of those were relaxed by a learned potential and then loosely by DFT, which in a few left the potential's cell as it was.", "In our tests the cohesive energies of 22 transition metals missed by 0.4 eV per atom on average, and a compound carries its elements' errors in proportion.", "Without spin–orbit coupling, which lowers free atoms of Tl, Pb, Bi and Po, the cohesive energy is too high.", "A label such as F1 counts that element's sites, in the structure's order.", "The formation energy is relative to hcp Tl, fcc Cu and F₂ molecules.", "Our list of phases has no other structure of this formula, so none was compared.", "Its gap is called direct or indirect in the zone of the magnetic cell, which is twice as large as the crystal's primitive cell and folds its bands.", "r²SCAN can choose the wrong magnetic order, or give one to a crystal that really has none."], "caution": "Some of these results are doubtful; see the notes after them.", "values": {"formation_energy_eV_per_atom": -1.897, "energy_above_hull_meV_per_atom": 35, "cohesive_energy_eV_per_atom": 3.38, "band_gap_eV": 1.16, "gap_is_direct": false, "least_direct_gap_eV": 1.2, "density_g_per_cm3": 5.97, "volume_Å3_per_atom": 14.42, "magnetic_order": "antiferromagnetic", "kind_of_order_is_decided_in_this_method": true, "net_moment_μB_per_formula_unit": 0.0, "formation_energy_with_spin_orbit_eV_per_atom": -1.878, "band_gap_with_spin_orbit_eV": 1.15, "dimensions_of_bonding": 3, "is_polar": false, "nearest_neighbours_Å": {"Cu–F": 1.9, "Tl–F": 2.03}, "neighbours": {"Tl": "7 F (2 at 2.03 and 5 at 2.33 to 2.41 Å, the nearest two 177° apart)", "Cu": "6 F (2 at 1.90, 2 at 1.94 and 2 at 2.16 Å) [CuF₆ octahedron, uneven bonds, angles 85 to 95°]", "F1": "2 Cu at 1.94 Å (153° apart) and 1 Tl at 2.41 Å", "F2": "1 Cu at 1.90 Å and 2 Tl at 2.33 and 2.38 Å", "F3": "1 Tl at 2.03 Å and 1 Cu at 2.16 Å (Tl–F–Cu 174°)"}, "shortest_distances_of_other_pairs_Å": {"Tl–Cu": 3.43, "Cu–Cu": 3.78, "Tl–Tl": 3.84}, "lowest_mixture_of_other_formulas": [{"formula": "TlF3", "space_group": "Pnma", "share_of_atoms": 0.571, "formation_energy_eV_per_atom": -2.006, "structure_is_from": "the Materials Project"}, {"formula": "CuF2", "space_group": "P2_1/c", "share_of_atoms": 0.429, "formation_energy_eV_per_atom": -1.833, "structure_is_from": "the Materials Project"}], "energy_above_that_mixture_meV_per_atom": 35}, "structure": {"cell": {"a": 9.129, "b": 6.419, "c": 7.551, "beta": 114.13}, "sites": [["Tl", "4e", 0, 0.4464, 0.25], ["Cu", "4a", 0, 0, 0], ["F", "4e", 0, 0.0712, 0.25], ["F", "8f", 0.0155, 0.2924, 0.9712], ["F", "8f", 0.2566, 0.044, 0.6328]], "relaxed_in": "r²SCAN", "before_relaxation": {"source": "a calculated one from the Alexandria database", "space_group": "C2/c", "cell": {"a": 9.036, "b": 6.551, "c": 7.691, "beta": 114.8}, "sites": [["Tl", "4e", 0, 0.4475, 0.25], ["Cu", "4a", 0, 0, 0], ["F", "4e", 0, 0.0857, 0.25], ["F", "8f", 0.0188, 0.2997, 0.9698], ["F", "8f", 0.2437, 0.0399, 0.6289]]}}, "notes_on_the_results": {"notes": ["Through its 7 F, Tl shares edges with 2 Tl and 2 Cu, and corners with 4 Cu. Through its 6 F, Cu shares edges with 2 Tl, and corners with 4 Tl and 2 Cu (Cu–F–Cu 153°).", "The relaxed crystal is itself among the listed phases, one from Alexandria.", "Without a U, the gap in r²SCAN of a compound with moments on an open d shell can be several times too narrow."]}, "run_times": {"relaxation_and_ground_state": ["The learned potential PET-MAD, first guess at the structure, which DFT may not use (14 atoms): 17 s on 4 vCPUs (Intel Xeon).", "Our DFT code, r²SCAN single point, 6 runs (14 atoms): from 19 s (48 k-points, spin-polarised) to 33 s (96 k-points, spin-polarised, light settings) on 4 vCPUs (Intel Xeon), summing to 2.8 min.", "Our DFT code, r²SCAN single point, 11 runs (spin-polarised): from 11 s (28 atoms, 48 k-points, light settings) to 36 s (28 atoms, 120 k-points) on 16 vCPUs (Intel Xeon), summing to 3.4 min.", "Our DFT code, r²SCAN relaxation, 2 runs (spin-polarised): 22 s (14 atoms, 98 k-points, 6 steps) and 22 s (28 atoms, 24 k-points, 7 steps) on 16 vCPUs (Intel Xeon).", "Our DFT code, r²SCAN single point with band energies, 3 runs (28 atoms, spin-polarised): from 16 s (18 k-points, bands at 14 k-points) to 1.8 min (120 k-points, bands at 98 k-points) on 16 vCPUs (Intel Xeon), summing to 3.3 min.", "Our DFT code, r²SCAN+SOC single point with band energies (28 atoms, 18 k-points, bands at 14 k-points): 47 s on 16 vCPUs (Intel Xeon).", "Together these used 2.4 vCPU-hours."]}}